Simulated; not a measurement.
{"formula": "Cu3Al2Se6", "space_group": "I-42d", "property": "band gap", "method": {"name": "HSE06, without phonons or spin–orbit coupling", "program": "dft", "known_error": "In our tests HSE06 closed several narrow gaps, of up to 0.3 eV, and an optical one of 0.75 eV. A zero can also be false where the real crystal has a lower symmetry."}, "notes": ["The calculation keeps the crystal's symmetry, so it could miss a gap that needs orbitals or charges to order, or atoms to pair."], "values": {"band_gap_eV": 0.0}, "structure": {"cell": {"a": 5.44, "c": 33.046}, "sites": [["Cu", "4a", 0, 0, 0], ["Cu", "8c", 0, 0, 0.3312], ["Al", "8c", 0, 0, 0.1698], ["Se", "8d", 0.2539, 0.25, 0.125], ["Se", "16e", 0.2375, 0.7433, 0.7106]], "relaxed_in": "r²SCAN", "starting_structure": "a calculated one from the Materials Project"}, "ground_state": {"method": "r²SCAN", "program": "dft", "energy_above_hull_meV_per_atom": 92, "band_gap_eV": 0.0, "magnetic_order": "none"}, "run_times": {"this_property": ["HSE06 single point with band energies (22 atoms, 49 k-points, bands at 9 k-points): 3.2 min on 32 vCPUs (Intel Xeon).", "HSE06 single point (22 atoms, 49 k-points): 1.9 min on 16 vCPUs (Intel Xeon).", "Together these used 2.2 vCPU-hours."]}}